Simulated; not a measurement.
{"formula": "Ge", "space_group": "Fd-3m", "property": "a dopant's or impurity's charge states, levels and formation energy", "of": {"defect": "Pt on Ge's site"}, "series": ["Guests on Ge's site in Ge (Fd-3m)", "Pt on Ge's site in different crystals"], "results": {"r²SCAN": {"method": {"name": "r²SCAN supercell at one k-point, searched from several starting structures in PBEsol, corrected for its size, and set against HSE06's band edges, with the energies of the states that are stable or nearly so from a larger supercell of 128 atoms at four k-points", "program": "VASP 6.6.1 for the supercells and the alignment of the band edges, and our DFT code for the host's permittivities, gap in HSE06 and competing phases, with our own scripts for the search, the relaxations and the size correction", "known_error": "As it's run here, against 33 measured levels of 4d and 5d metals on a site (21 in Si or Ge), this method was 0.18 eV off on average, or 14% of the gap (35% at worst), and mostly too high, where guessing mid-gap is 26% off. Any that it didn't find in the gap (5) count as at its edge. That passed our mark. For impurities of all sorts it missed our pass mark in Ge, since it lacked over a fifth of the levels and it often mistook the change from one guest to another: 29 levels were 24% of the gap off on average, and mostly too high. The tests of the method as it's run here weren't blind: the calculation, and our rules for which values count, were refined after results on those cases had been seen, though nothing was fitted to them. Formation energies were checked only for 8 interstitial 3d metals in Si, and were 0.43 eV (16%) from measured ones on average, and mostly too low.", "formation_energies": "They are VASP's, all raised by 0.02 eV, which is our DFT code's difference from it on single points at a charge of 0, each with its own elements. That is because VASP's PAW files here are lighter."}, "values": {"host_band_gap_in_HSE06_eV": 0.76, "stable_charges": [0, -1], "further_charges_may_be_stable": true, "transition_levels": [{"charges": "0/-1", "above_valence_band_eV": 0.48, "below_conduction_band_eV": 0.28}], "formation_energy_with_fermi_level_at_valence_band_top_eV": {"0": 1.37, "-1": 1.85, "-2": 2.62}, "formation_energy_with_fermi_level_in_mid_gap_eV": 1.37, "growth_for_these_energies": {"favours_the_defect": "most", "chemical_potentials_from_elements_at_0_K_eV": {"Pt": -1.02, "Ge": 0.0}, "in_equilibrium_with": ["solid Pt₂Ge₃ from the Materials Project"]}, "unpaired_electrons": {"0": 0, "-1": 1}, "capture_of_a_carrier": {"check_of_the_relaxation_energy": {"method": "r²SCAN in VASP, on its own structures, corrected for each cell's size", "in_the_first_supercell_at_one_k_point_eV": 0.13, "in_128_atoms_with_four_k_points_eV": 0.06, "note": "With those four the defect's level is a partly filled band, which can hide a real Jahn–Teller distortion, so that cell's value may itself be too low."}, "doubt": "In r²SCAN a larger supercell with four k-points makes the relaxation energy 54% lower. With those four the defect's level is a partly filled band, which can hide a real Jahn–Teller distortion, so that cell's value may itself be too low. Neither cell's value is known to be right. This capture's own is the first cell's, so it and the distance, Huang–Rhys factor, barrier and emission that go with it can't be trusted. The zero-phonon line doesn't depend on it.", "charge_before": -1, "captures": "hole", "zero_phonon_line_eV": 0.48, "relaxation_energy_eV": 0.13, "mean_phonon_energy_meV": 25, "huang_rhys_factor": null, "classical_barrier_to_nonradiative_capture_eV": null, "emission_peak_if_radiative_eV": null, "emission_width_at_300_K_eV": null}}, "bader_charges": {"method": "Bader's partition of r²SCAN's density in our DFT code, on VASP's structures and spins, in units of e. They are usually much smaller than formal charges.", "by_the_cell's_charge": {"0": {"guest": -0.8, "atom_that_it_replaces": 0.0, "nearest_neighbours": [{"element": "Ge", "count": 4, "mean_charge": 0.2, "in_the_perfect_crystal": 0.0}]}, "−1": {"guest": -0.89, "atom_that_it_replaces": 0.0, "nearest_neighbours": [{"element": "Ge", "count": 4, "mean_charge": 0.21, "in_the_perfect_crystal": 0.0}]}}}, "second_code": {"method": "Our DFT code repeated the stable states in r²SCAN as single points on VASP's structures and spins, with its own PAW files and its own energies of the elements. It then searched each for a lower electronic state, with the spin free and the atoms held. The structures, the band edges, any change in a larger supercell and any hydrogen-like estimate are taken from the first calculation, so those aren't checked.", "levels_above_valence_band": {"(0/−1)": {"VASP_eV": 0.48, "dft_eV": 0.48, "difference_as_percent_of_the_gap": -0.4}}, "formation_energy_from_the_elements_in_mid_gap": {"VASP_eV": 0.33, "dft_eV": 0.35, "difference_as_percent": 5.2}, "search_by_charge": {"0": "It found no state more than 0.05 eV lower.", "−1": "It found no state more than 0.05 eV lower."}}}, "HSE06": {"method": {"name": "HSE06 supercell at one k-point, with the atoms relaxed from where r²SCAN left them after a search in PBEsol, and corrected for its size, with r²SCAN's changes of energy in a larger supercell of 128 atoms at four k-points", "program": "Our DFT code, after the semilocal runs in VASP 6.6.1, with our own scripts for the search, the relaxations and the size correction", "known_error": "As it's run here, against 33 measured levels of 4d and 5d metals on a site (21 in Si or Ge), this method was 0.12 eV off on average, or 10% of the gap (32% at worst), and mostly too high, where guessing mid-gap is 26% off. Any that it didn't find in the gap (6) count as at its edge. That passed our mark. For impurities of all sorts it missed our pass mark in Ge, since it lacked over a fifth of the levels and it often mistook the change from one guest to another: 30 levels were 24% of the gap off on average, and mostly too high. The tests of the method as it's run here weren't blind: the calculation, and our rules for which values count, were refined after results on those cases had been seen, though nothing was fitted to them."}, "values": {"host_band_gap_eV": 0.76, "stable_charges": [0, -1, -2], "further_charges_may_be_stable": true, "transition_levels": [{"charges": "0/-1", "above_valence_band_eV": 0.5, "below_conduction_band_eV": 0.26}, {"charges": "-1/-2", "above_valence_band_eV": 0.76, "below_conduction_band_eV": 0.0}]}}, "DD-RSH-CAM": {"method": {"name": "DD-RSH-CAM supercell at one k-point, with the atoms relaxed from where r²SCAN left them after a search in PBEsol, and corrected for its size, with r²SCAN's changes of energy in a larger supercell of 128 atoms at four k-points", "program": "Our DFT code, after the semilocal runs in VASP 6.6.1, with our own scripts for the search, the relaxations and the size correction", "known_error": "As it's run here, against 31 measured levels of 4d and 5d metals on a site (21 in Si or Ge), this method was 0.17 eV off on average, or 13% of the gap (32% at worst), and mostly too high, where guessing mid-gap is 25% off. Any that it didn't find in the gap (6) count as at its edge. That passed our mark. It gave no value for 2 more. For impurities of all sorts it missed our pass mark in Ge, since it lacked over a fifth of the levels and it often mistook the change from one guest to another: 30 levels were 23% of the gap off on average, and mostly too high. The tests of the method as it's run here weren't blind: the calculation, and our rules for which values count, were refined after results on those cases had been seen, though nothing was fitted to them."}, "values": {"host_band_gap_eV": 0.71, "stable_charges": [0, -1], "further_charges_may_be_stable": true, "transition_levels": [{"charges": "0/-1", "above_valence_band_eV": 0.48, "below_conduction_band_eV": 0.23}], "capture_of_a_carrier": {"check_of_the_relaxation_energy": {"method": "r²SCAN in VASP, on its own structures, corrected for each cell's size", "in_the_first_supercell_at_one_k_point_eV": 0.13, "in_128_atoms_with_four_k_points_eV": 0.06, "note": "With those four the defect's level is a partly filled band, which can hide a real Jahn–Teller distortion, so that cell's value may itself be too low."}, "doubt": "In r²SCAN a larger supercell with four k-points makes the relaxation energy 54% lower. With those four the defect's level is a partly filled band, which can hide a real Jahn–Teller distortion, so that cell's value may itself be too low. Neither cell's value is known to be right. This capture's own is the first cell's, so it and the distance, Huang–Rhys factor, barrier and emission that go with it can't be trusted. The zero-phonon line doesn't depend on it.", "charge_before": -1, "captures": "hole", "zero_phonon_line_eV": 0.48, "relaxation_energy_eV": 0.13, "mean_phonon_energy_meV": 22, "huang_rhys_factor": null, "classical_barrier_to_nonradiative_capture_eV": null, "emission_peak_if_radiative_eV": null, "emission_width_at_300_K_eV": null}}}}, "formation_energy_from_the_elements_in_mid_gap": {"about": "The guest comes from its element at 0 K, and any atom that it replaces returns to its own, so no compound limits their chemical potentials. The Fermi level is in the middle of HSE06's gap, and each method has its own lowest charge there. The elements have r²SCAN's structures and magnetic orders in each method, but for weak moments and moves worth under 0.05 eV, and any change that r²SCAN found in a larger supercell is added in each. Unless it's noted otherwise, the r²SCAN and rev-vdW-DF2 values are VASP's, shifted by our DFT code's difference from it on single points in r²SCAN. The HSE06 value comes from the same code and supercells as its levels, with no dispersion forces. The rev-vdW-DF2 value comes from single points in VASP on r²SCAN's structures and spins, at each charge within 0.5 eV of the lowest in r²SCAN. HSE06's and rev-vdW-DF2's formation energies haven't been checked against measurements. HSE06's value rests on elemental Pt, and a hybrid is poorly suited to a metal with partly filled d bands.", "r²SCAN": {"program": "VASP, shifted towards our DFT code", "charge": 0, "energy_eV": 0.35}, "HSE06": {"program": "our DFT code", "charge": 0, "energy_eV": 0.41, "by_charge_with_fermi_level_at_valence_band_top_eV": {"0": 0.41, "−1": 0.9, "−2": 1.66}}, "rev-vdW-DF2": {"program": "VASP, shifted towards our DFT code", "charge": 0, "energy_eV": 0.22}, "agreement": {"on_the_sign": "they agree", "spread_eV": 0.19, "spread_as_percent_of_the_mean_size": 58}}, "explaining_quantities": {"about": "These are for the first supercell, and the charges that came out stable, except those whose energy is only an estimate. Each functional relaxes from the last one's structure, and stops once it's predicted to gain under 8 meV more (16 in r²SCAN, after its first step), so distances may be a few hundredths of an Å off its own minimum, or still the last one's. One k-point can split bonds that should be equal, by as much as 6% for a soft centre in a narrow gap, and so a splitting of that size doesn't show a real distortion. A guest's move off its site may be false too. Orbitals are Kohn–Sham ones at the supercell's one k-point, which misses the band edges, and count from that functional's own valence-band top with no correction for the cell's charge, so they aren't transition levels. The nearest atoms needn't all be bonded.", "host_band_edges_on_r²SCAN's_structure_with_the_mean_potentials_aligned": {"r²SCAN": {"valence_band_top_eV": 0.0, "conduction_band_bottom_eV": 0.39}, "HSE06": {"valence_band_top_eV": -0.14, "conduction_band_bottom_eV": 0.62}}, "host_static_permittivity_in_r²SCAN_principal_values": [17.6, 17.6, 17.6], "r²SCAN": {"moments_and_shares": "within VASP's atomic spheres", "nearest_atoms_of_the_replaced_atom_Å": {"Ge": [2.45, 2.45, 2.46, 2.46]}, "by_charge": {"0": {"nearest_atoms_Å": {"Ge": [2.37, 2.38, 2.43, 2.43]}, "guest_off_its_site_Å": 0.17, "largest_move_of_a_host_atom_Å": 0.26, "the_cell's_moment_μB": 0, "highest_filled_orbital": {"eV": -0.44, "percent_on_the_guest": 20}, "lowest_empty_orbital": {"eV": 0.41, "percent_on_the_guest": 28}}, "-1": {"no_atom_moved_in_this_functional": true, "nearest_atoms_Å": {"Ge": [2.35, 2.35, 2.39, 2.39]}, "guest_off_its_site_Å": 0.16, "largest_move_of_a_host_atom_Å": 0.17, "the_cell's_moment_μB": 1, "moment_on_the_guest_μB": 0.21, "highest_filled_orbital": {"eV": 0.19, "percent_on_the_guest": 29}, "lowest_empty_orbital": {"eV": 0.45, "percent_on_the_guest": 30}}}}, "HSE06": {"moments_and_shares": "Hirshfeld's and Voronoi's, in our DFT code", "nearest_atoms_of_the_replaced_atom_Å": {"Ge": [2.45, 2.45, 2.46, 2.46]}, "by_charge": {"0": {"nearest_atoms_Å": {"Ge": [2.37, 2.38, 2.44, 2.44]}, "guest_off_its_site_Å": 0.2, "largest_move_of_a_host_atom_Å": 0.28, "the_cell's_moment_μB": 0, "highest_filled_orbital": {"eV": -0.52, "percent_on_the_guest": 6}, "lowest_empty_orbital": {"eV": 0.72, "percent_on_the_guest": 22}}, "-1": {"nearest_atoms_Å": {"Ge": [2.37, 2.38, 2.4, 2.4]}, "guest_off_its_site_Å": 0.16, "largest_move_of_a_host_atom_Å": 0.16, "the_cell's_moment_μB": 1, "moment_on_the_guest_μB": 0.28, "highest_filled_orbital": {"eV": 0.17, "percent_on_the_guest": 21}, "lowest_empty_orbital": {"eV": 0.81, "percent_on_the_guest": 23}}, "-2": {"nearest_atoms_Å": {"Ge": [2.36, 2.36, 2.36, 2.36]}, "guest_off_its_site_Å": 0.07, "largest_move_of_a_host_atom_Å": 0.23, "the_cell's_moment_μB": 0, "highest_filled_orbital": {"eV": 0.16, "percent_on_the_guest": 21}, "lowest_empty_orbital": {"eV": 1.35, "percent_on_the_guest": 22}}}}, "DD-RSH-CAM": {"moments_and_shares": "Hirshfeld's and Voronoi's, in our DFT code", "nearest_atoms_of_the_replaced_atom_Å": {"Ge": [2.45, 2.45, 2.46, 2.46]}, "by_charge": {"0": {"nearest_atoms_Å": {"Ge": [2.37, 2.37, 2.43, 2.43]}, "guest_off_its_site_Å": 0.2, "largest_move_of_a_host_atom_Å": 0.28, "the_cell's_moment_μB": 0, "highest_filled_orbital": {"eV": -0.49, "percent_on_the_guest": 6}, "lowest_empty_orbital": {"eV": 0.65, "percent_on_the_guest": 20}}, "-1": {"nearest_atoms_Å": {"Ge": [2.36, 2.37, 2.39, 2.4]}, "guest_off_its_site_Å": 0.16, "largest_move_of_a_host_atom_Å": 0.17, "the_cell's_moment_μB": 1, "moment_on_the_guest_μB": 0.27, "highest_filled_orbital": {"eV": 0.19, "percent_on_the_guest": 20}, "lowest_empty_orbital": {"eV": 0.73, "percent_on_the_guest": 21}}}}}, "structure": {"host": {"relaxed_in": "r²SCAN", "relaxed_by": "our DFT code", "origin_choice": 2, "cell": {"a": 5.676}, "sites": [["Ge", "8a", 0.125, 0.125, 0.125]], "starting_structure": "a measured one from the Crystallography Open Database"}, "defect_in_r²SCAN": {"supercell_vectors_Å": [[8.515, -8.515, 0.0], [8.515, 0.0, 8.515], [0.0, -8.515, 8.515]], "the_16_nearest_atoms_from_the_guest_by_charge_Å": {"0": [["Ge", -1.52, -1.5, -1.03], ["Ge", 1.51, 1.49, -1.07], ["Ge", -1.38, 1.35, 1.48], ["Ge", 1.36, -1.37, 1.48], ["Ge", -0.04, -2.83, -2.6], ["Ge", 0.05, 2.83, -2.61], ["Ge", -2.84, -0.05, -2.61], ["Ge", 2.85, 0.06, -2.62], ["Ge", -2.84, 2.84, 0.1], ["Ge", 2.84, -2.84, 0.1], ["Ge", 0.0, 2.81, 2.95], ["Ge", 2.82, 0.0, 2.95], ["Ge", 0.0, -2.83, 2.95], ["Ge", -2.83, 0.0, 2.95], ["Ge", 2.92, 2.92, 0.21], ["Ge", -2.94, -2.94, 0.22]], "-1": [["Ge", -1.48, -1.45, -1.1], ["Ge", 1.47, 1.44, -1.15], ["Ge", -1.34, 1.28, 1.5], ["Ge", 1.3, -1.32, 1.5], ["Ge", 0.06, 2.82, -2.64], ["Ge", -0.07, -2.84, -2.64], ["Ge", 2.84, 0.05, -2.65], ["Ge", -2.85, -0.07, -2.64], ["Ge", -2.82, 2.79, 0.13], ["Ge", 2.79, -2.81, 0.13], ["Ge", -0.03, 2.79, 2.95], ["Ge", 2.88, 2.87, 0.16], ["Ge", 2.8, -0.03, 2.96], ["Ge", 0.0, -2.82, 2.96], ["Ge", -2.83, 0.0, 2.96], ["Ge", -2.91, -2.9, 0.16]]}}}, "notes": {"on all the methods": ["Charges from +2 to −2 were calculated, in a supercell of 54 atoms whose images lie 12.0 Å apart. There, at one mean-value k-point, away from Γ, VASP relaxed 38 defect structures with PBEsol, and then, with r²SCAN, the best at each charge that the defect held. A relaxation stops, often at its first step in the second functional, once it is predicted to gain under 4 meV more in the first or 8 meV in the second (16 after its first step), and that gain is counted. One that runs out of steps may have up to 50 meV left. The size correction (after Kumagai and Oba) uses a static permittivity of 17.6. Across a direct gap of only 0.35 eV that permittivity may be too large, and so the correction too small. Of the structures in PBEsol, 20 began from random distortions, at charges of 0, −1 and −2. Where PBEsol left other forms near the best there, the lowest few were relaxed in r²SCAN too. That stage found no clearly lower state that is counted.", "Only the nearest neighbours are listed, so longer bonds may be left out.", "Every value leaves out spin–orbit coupling, which in r²SCAN narrows the host's gap by 0.09 eV (26%). It is strong in the 5d shell of Pt, so any level or spin that involves that shell is less sure.", "The host was relaxed with its symmetry kept. On a coarser k-mesh that both codes took, VASP's gap with the supercell's PAW files differs from our DFT code's in HSE06 by −0.033 eV (−4.3%), and in DD-RSH-CAM by −0.028 eV (−4.0%).", "DD-RSH-CAM's share of exact exchange comes from the electronic permittivity in r²SCAN, and wasn't made self-consistent. Fitted to the screening in the random-phase approximation on r²SCAN's bands, its inverse range is 1.20 Å⁻¹.", "On r²SCAN's lattice Ge's conduction-band bottom lies at Γ in r²SCAN, and in HSE06 the valleys at Γ and L are level to within 0.01 eV. A shallow donor's estimate takes the mass at Γ, which is much lighter, so it is too shallow.", "The search can still miss a lower structure. In 91 settled defects of a random sample, twelve further random starting structures at each charge that they held lowered the least energy at some Fermi level by over 0.1 eV in 11, in r²SCAN's first supercell. The median of those falls was 0.4 eV (17% of the gap), and the largest 1.9 eV. Counting unstable charges too, 27 of 424 states fell by over 0.1 eV. This record's values include no such further random structures.", "To scale any error here, 0.1 eV is 13% of this crystal's gap in HSE06. The tests and other runs of ours that the methods' notes cite mostly used earlier builds of the programs."], "on r²SCAN": ["Aligned by the mean electrostatic potential, HSE06's valence-band top lies 0.14 eV below r²SCAN's, and its conduction-band bottom 0.23 eV above r²SCAN's, whose gap is 0.39 eV with the supercell's settings. Unless it is said below, a deep level stays put while those edges move, so its depth changes by that edge's shift.", "With r²SCAN, VASP also relaxed the states that are stable or nearly so in a larger supercell, of 128 atoms whose images lie 16.1 Å apart, and corrected them likewise. That changed their energies by +0.30 eV at 0, +0.28 eV at −1 and +0.34 eV at −2. In that cell they and the perfect crystal were last relaxed with four k-points in place of one, which by itself changed their energies by up to 0.12 eV. The results include those changes, while the structures and the relaxation that follows a capture are the first cell's. Any other charge takes the change of the nearest one that was repeated. Counting from the valence-band top, the first cell alone gave (0/−1) at 0.50 eV; (−1/−2) at 0.71 eV. A still larger cell might move the formation energy by up to as much again, either way.", "At a charge of 0, it has 4 Ge at 2.37 to 2.43 Å, where Ge had 4 Ge at 2.46 Å. At a charge of −1, with one unpaired electron and 34% of the atoms' spin on one Pt, it has 4 Ge at 2.35 to 2.39 Å, where Ge had 4 Ge at 2.46 Å.", "At a charge of −1 the defect can capture a hole from the valence-band top, which frees 0.48 eV. The atoms then move, by 2.3 amu^½ Å in mass-weighted distance, and give 0.13 eV to phonons. By the forces that set off that motion, the phonons' mean energy is 25 meV. Any error in HSE06's gap passes into these energies. This isn't the light of a transition within Pt's own d or f shells, which wasn't calculated. In our tests of an earlier version of this method in GaN, emission peaks were 0.15 to 0.9 eV too low, or 4 to 26% of its gap. In r²SCAN a larger supercell with four k-points makes the relaxation energy 54% lower. With those four the defect's level is a partly filled band, which can hide a real Jahn–Teller distortion, so that cell's value may itself be too low. Neither cell's value is known to be right. This capture's own is the first cell's, so it and the distance, Huang–Rhys factor, barrier and emission that go with it can't be trusted. The zero-phonon line doesn't depend on it.", "Where Pt has a partly filled d or f shell, its levels are less sure, since r²SCAN misplaces such a shell.", "With the Fermi level at the valence-band top, the formation energy is 2.38 eV at a charge of +2. By these runs that charge is never stable, and in a larger cell the defect may not keep it.", "The chemical potentials rest on energies at 0 K in r²SCAN, by our DFT code, of the elements, the host and any competing phases, each relaxed within its symmetry and searched for lower magnetic states in small cells. Those phases were picked from lists of known and predicted crystals by earlier calculations and learned potentials' estimates, so one may have been missed. Unmeasured cells that seem to be only the host with a little of the guest weren't counted."], "on HSE06": ["Our DFT code then relaxed the perfect cell and four of the defect's structures in HSE06, on the same lattice. The perfect cell's atoms hardly moved. The valence-band top is the perfect cell's highest level, moved by HSE06's step from its k-point to the true top, and the gap of 0.8 eV is HSE06's by our DFT code.", "At each structure's end our DFT code searched for a lower electronic state, with the net spin free. The atoms were held in that search, so it can miss a state that is lower only once they have moved. For the states that count it found none more than 0.03 eV lower.", "With r²SCAN, VASP also relaxed the states that are stable or nearly so in a larger supercell, of 128 atoms whose images lie 16.1 Å apart, and corrected them likewise. That changed their energies by +0.30 eV at 0, +0.28 eV at −1 and +0.34 eV at −2. In that cell they and the perfect crystal were last relaxed with four k-points in place of one, which by itself changed their energies by up to 0.12 eV. HSE06 wasn't run in that cell, and its energies at those charges are given the same changes. Any other charge takes the change of the nearest one that was repeated.", "As the Fermi level rises through the gap, the defect's charge goes from 0 to −1, then −2. (0/−1) lies 0.50 eV above the valence-band top and 0.26 eV below the conduction-band bottom. (−1/−2) lies 0.76 eV above the valence-band top and 0.00 eV below the conduction-band bottom. No positive state was found to be stable in the gap (though the crossing (+2/0) lies only 0.42 eV inside the valence band).", "Counting from the valence-band top, the study from r²SCAN's energies, in the same gap, has (0/−1) at 0.48 eV.", "At a charge of 0, it has 4 Ge at 2.37 to 2.44 Å, where Ge had 4 Ge at 2.46 Å. At a charge of −1, with one unpaired electron, it has 4 Ge at 2.37 to 2.40 Å, where Ge had 4 Ge at 2.46 Å. At a charge of −2, it has 4 Ge at 2.36 Å, where Ge had 4 Ge at 2.46 Å.", "The defect's own relaxation in HSE06 gained 0.14 eV at +2, 0.01 eV at 0, 0.01 eV at −1 and 0.01 eV at −2.", "At a charge of −1 the defect can capture a hole from the valence-band top, which frees 0.50 eV. The atoms then move, by 2.6 amu^½ Å in mass-weighted distance, and give 0.12 eV to phonons. By the forces that set off that motion, the phonons' mean energy is 23 meV. Any error in HSE06's gap passes into these energies. This isn't the light of a transition within Pt's own d or f shells, which wasn't calculated. This hybrid's light, as it's calculated here, wasn't checked against measurement. In r²SCAN a larger supercell with four k-points makes the relaxation energy 54% lower. With those four the defect's level is a partly filled band, which can hide a real Jahn–Teller distortion, so that cell's value may itself be too low. Neither cell's value is known to be right. This capture's own is the first cell's, so it and the distance, Huang–Rhys factor, barrier and emission that go with it can't be trusted. The zero-phonon line doesn't depend on it.", "Where Pt has a partly filled d or f shell, its levels are less sure, since its starting structures and spins come from semilocal functionals, and a hybrid too can misplace such a shell. That near the conduction-band bottom, and at so high a charge, (−1/−2) may not lie in the gap at all, given the error of the correction for the cell's size."], "on DD-RSH-CAM": ["Our DFT code then relaxed the perfect cell and four of the defect's structures in DD-RSH-CAM, on the same lattice. The perfect cell's atoms hardly moved. The valence-band top is the perfect cell's highest level, moved by DD-RSH-CAM's step from its k-point to the true top, and the gap of 0.7 eV is DD-RSH-CAM's by our DFT code. DD-RSH-CAM's share of exact exchange falls from 100% at short range to 6% at long range, which is the inverse of the crystal's electronic permittivity, and is half way between at 0.4 Å.", "At each structure's end our DFT code searched for a lower electronic state, with the net spin free. The atoms were held in that search, so it can miss a state that is lower only once they have moved. For the states that count it found none more than 0.03 eV lower.", "With r²SCAN, VASP also relaxed the states that are stable or nearly so in a larger supercell, of 128 atoms whose images lie 16.1 Å apart, and corrected them likewise. That changed their energies by +0.30 eV at 0, +0.28 eV at −1 and +0.34 eV at −2. In that cell they and the perfect crystal were last relaxed with four k-points in place of one, which by itself changed their energies by up to 0.12 eV. DD-RSH-CAM wasn't run in that cell, and its energies at those charges are given the same changes. Any other charge takes the change of the nearest one that was repeated.", "As the Fermi level rises through the gap, the defect's charge goes from 0 to −1. (0/−1) lies 0.48 eV above the valence-band top and 0.23 eV below the conduction-band bottom. No positive state was found to be stable in the gap (though the crossing (+2/0) lies only 0.43 eV inside the valence band).", "Counting from the valence-band top, the study from r²SCAN's energies, in HSE06's gap of 0.8 eV, has (0/−1) at 0.48 eV. That puts (0/−1) 0.28 eV below HSE06's conduction-band bottom.", "At a charge of 0, it has 4 Ge at 2.37 to 2.43 Å, where Ge had 4 Ge at 2.46 Å. At a charge of −1, with one unpaired electron, it has 4 Ge at 2.36 to 2.40 Å, where Ge had 4 Ge at 2.46 Å.", "The defect's own relaxation in DD-RSH-CAM gained 0.07 eV at +2, 0.01 eV at 0, 0.01 eV at −1 and 0.01 eV at −2.", "At a charge of −1 the defect can capture a hole from the valence-band top, which frees 0.48 eV. The atoms then move, by 2.6 amu^½ Å in mass-weighted distance, and give 0.13 eV to phonons. By the forces that set off that motion, the phonons' mean energy is 22 meV. Any error in DD-RSH-CAM's gap passes into these energies. This isn't the light of a transition within Pt's own d or f shells, which wasn't calculated. This hybrid's light, as it's calculated here, wasn't checked against measurement. In r²SCAN a larger supercell with four k-points makes the relaxation energy 54% lower. With those four the defect's level is a partly filled band, which can hide a real Jahn–Teller distortion, so that cell's value may itself be too low. Neither cell's value is known to be right. This capture's own is the first cell's, so it and the distance, Huang–Rhys factor, barrier and emission that go with it can't be trusted. The zero-phonon line doesn't depend on it.", "Where Pt has a partly filled d or f shell, its levels are less sure, since its starting structures and spins come from semilocal functionals, and a hybrid too can misplace such a shell."]}, "run_times": ["HSE06 single point, with a search for lower states, in our DFT code (54 atoms): 157 s on 8 vCPUs (AMD EPYC).", "HSE06 relaxation, with a search for lower states, in our DFT code, 3 runs (54 atoms): 9 to 21 s each on one H200.", "HSE06 band edges of the host in our DFT code (2 atoms): 3 s on 16 vCPUs (AMD EPYC).", "HSE06 relaxation, with a search for lower states, in our DFT code, 2 runs (54 atoms): 17 to 23 s each on one H100.", "DD-RSH-CAM single point, with a search for lower states, in our DFT code (54 atoms): 198 s on 8 vCPUs (AMD EPYC).", "DD-RSH-CAM relaxation, with a search for lower states, in our DFT code, 3 runs (54 atoms): 18 to 30 s each on one H200.", "DD-RSH-CAM band edges of the host in our DFT code (2 atoms): 4 s on 16 vCPUs (AMD EPYC).", "DD-RSH-CAM relaxation, with a search for lower states, in our DFT code, 2 runs (54 atoms): 29 to 37 s each on one H100.", "HSE06 single point, with a search for lower states, in our DFT code (54 atoms): 14 s on one H100.", "DD-RSH-CAM single point, with a search for lower states, in our DFT code (54 atoms): 12 s on one H200.", "HSE06 single point of a reference in our DFT code, 2 runs (1 to 2 atoms): 9 to 20 s each on 8 vCPUs (AMD EPYC).", "r²SCAN single point, with a search for lower states, in our DFT code, 3 runs (54 atoms): 47 to 65 s each on 8 vCPUs (AMD EPYC).", "r²SCAN single point of a reference in our DFT code, 2 runs (1 to 2 atoms): 3 to 4 s each on 8 vCPUs (AMD EPYC)."]}